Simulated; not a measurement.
{"formula": "RbSnGeCl5", "space_group": "C2/c", "property": "relaxed structure and formation energy", "method": {"name": "r²SCAN+rVV10", "program": "dft"}, "notes": ["A learned potential took the relaxation's first steps, and DFT finished it. No distortion of lower symmetry was looked for, except any that an order of spins or orbitals brings, so the crystal may be unstable against one.", "The values with spin–orbit coupling rest on a further run, with no atom moved. All the others leave it out.", "The hull is built from a list of measured and predicted phases of these elements, in the same method. Most of those were relaxed by a learned potential and then loosely by DFT, which in a few left the potential's cell as it was.", "A label such as Cl1 counts that element's sites, in the structure's order.", "The formation energy is relative to bcc Rb, grey Sn, diamond Ge and Cl₂ molecules.", "Our list of phases has no other structure of this formula, so none was compared.", "The gap of a halide in r²SCAN+rVV10 is typically 25 to 35% too narrow, by our tests."], "structure": {"cell": {"a": 10.068, "b": 11.134, "c": 9.807, "beta": 113.67}, "sites": [["Rb", "4e", 0, 0.0885, 0.25], ["Sn", "4c", 0.25, 0.25, 0], ["Ge", "4e", 0, 0.4939, 0.25], ["Cl", "4e", 0, 0.7973, 0.25], ["Cl", "8f", 0.0262, 0.3458, 0.0868], ["Cl", "8f", 0.216, 0.0131, 0.0878]], "relaxed_in": "r²SCAN+rVV10", "before_relaxation": {"source": "a calculated one from the Alexandria database", "space_group": "C2/c", "cell": {"a": 10.155, "b": 11.424, "c": 10.475, "beta": 114.45}, "sites": [["Rb", "4e", 0, 0.0755, 0.25], ["Sn", "4c", 0.25, 0.25, 0], ["Ge", "4e", 0, 0.4827, 0.25], ["Cl", "4e", 0, 0.781, 0.25], ["Cl", "8f", 0.0393, 0.337, 0.1021], ["Cl", "8f", 0.2177, 0.0179, 0.0812]]}}, "values": {"formation_energy_eV_per_atom": -1.345, "energy_above_hull_meV_per_atom": 95, "cohesive_energy_eV_per_atom": 3.21, "band_gap_eV": 2.44, "gap_is_direct": false, "least_direct_gap_eV": 2.59, "density_g_per_cm3": 3.0, "volume_Å3_per_atom": 31.46, "magnetic_order": "none", "formation_energy_with_spin_orbit_eV_per_atom": -1.341, "band_gap_with_spin_orbit_eV": 2.38, "least_direct_gap_with_spin_orbit_eV": 2.54, "dimensions_of_bonding": 3, "is_polar": false, "nearest_neighbours_Å": {"Ge–Cl": 2.39, "Sn–Cl": 2.77, "Rb–Cl": 3.24}, "neighbours": {"Rb": "7 Cl at 3.24 to 3.35 Å", "Sn": "6 Cl (2 at 2.77, 2 at 2.84 and 2 at 2.91 Å) [SnCl₆ octahedron, angles 78 to 102°]", "Ge": "4 Cl (2 at 2.39 and 2 at 2.66 Å) [GeCl₄, with angles of 92, 93, 94 and 171°]", "Cl1": "2 Sn at 2.77 Å (158° apart) and 1 Rb at 3.24 Å", "Cl2": "1 Ge at 2.39 Å, 1 Sn at 2.91 Å (Ge–Cl–Sn 139°) and 1 Rb at 3.34 Å", "Cl3": "1 Ge at 2.66 Å, 1 Sn at 2.84 Å (Ge–Cl–Sn 91°) and 2 Rb at 3.28 and 3.35 Å"}, "shortest_distances_of_other_pairs_Å": {"Sn–Ge": 3.94}, "lowest_mixture_of_other_formulas": [{"formula": "Rb2SnCl6", "space_group": "Fm-3m", "share_of_atoms": 0.562, "formation_energy_eV_per_atom": -1.834, "structure_is_from": "the Materials Project"}, {"formula": "SnCl2", "space_group": "Pnma", "share_of_atoms": 0.188, "formation_energy_eV_per_atom": -1.218, "structure_is_from": "the Materials Project"}, {"formula": "GeCl4", "space_group": "P2_1/c", "share_of_atoms": 0.156, "formation_energy_eV_per_atom": -1.155, "structure_is_from": "the Materials Project"}, {"formula": "Ge", "share_of_atoms": 0.094}], "energy_above_that_mixture_meV_per_atom": 95}, "notes_on_the_results": {"notes": ["Through its 6 Cl, Sn shares corners with 2 Sn (Sn–Cl–Sn 158°) and 4 Ge. Through its 4 Cl, Ge shares corners with 4 Sn. That count leaves out Rb.", "No moments survive from a start with parallel spins.", "The band gap is indirect, from a point near k = (0.74, 0.02, −0.7) to Γ. The least direct gap lies at Γ. Here k is in the reciprocal axes of the conventional cell."], "on_the_method": {"known_error": "On compounds with a large volume per atom in our tests, it missed measured formation enthalpies by 0.06 eV per atom and volumes by 1.7% on average. Its competing phases and elements may have used any of our builds. Put on one zero, their energies agreed within 0.13 meV per atom in nine of ten, but about one magnetic run in fifty ended in another state."}}, "run_times": {"relaxation_and_ground_state": ["The learned potential PET-MAD, first guess at the structure, which DFT may not use (16 atoms): 20 s on 4 vCPUs (Intel Xeon).", "r²SCAN+rVV10 single point, 2 runs (16 atoms): 5 s (3×3×3 k-mesh, spin-polarised) and 13 s (96 k-points) on 16 vCPUs.", "r²SCAN+rVV10 single point (16 atoms, 16 k-points): 15 s on 4 vCPUs (Intel Xeon).", "r²SCAN+rVV10 relaxation (16 atoms, 3×3×3 k-mesh, 7 steps): 16 s on 16 vCPUs (Intel Xeon).", "r²SCAN+rVV10 single point with band energies, 5 runs (16 atoms, 3×3×3 k-mesh): from 3 s (bands at 15 k-points) to 23 s (bands at 45 k-points) on 16 vCPUs, summing to 61 s.", "r²SCAN+rVV10+SOC single point with band energies (16 atoms, 16 k-points, bands at 10 k-points): 23 s on 16 vCPUs (Intel Xeon).", "Together these used 34 vCPU-minutes."]}}